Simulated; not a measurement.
{"subject": "a clean grain boundary", "material": "Nb (bcc)", "boundary": "Σ29 (423)[11-2] symmetric tilt boundary", "method": "Plane-wave PAW DFT in our DFT code, at 0 K, without vibrations or spin–orbit coupling. The cell is a periodic bicrystal of 84 atoms, with two equivalent boundaries about 13 Å apart. r²SCAN relaxed its atoms (to 0.01 eV/Å, from a shaken start in place of the program's test for saddles) and its third vector, with the other two held at r²SCAN's bulk lattice. The boundary's energy is the bicrystal's excess over the perfect crystal, on the same k-points in the plane. The work of separation is the energy to part one boundary into two faces in the same repeat, so it has no plastic work and no larger reconstruction. The faces are as the cut leaves them, and may keep part of the boundary. r²SCAN relaxed the faces on a coarser mesh, and their energy is on the bicrystal's. The values in PBEsol and RPBE are single points on r²SCAN's structures, scaled evenly to each method's own bulk volume. The bicrystal's mesh has 54 k-points, a Gaussian smearing of 0.15 eV is extrapolated to none, and the smooth cutoff's middle is 450 eV in r²SCAN, 450 eV in PBEsol and 450 eV in RPBE. The search for lower electronic states was on for these energies.", "search": "Potentials only proposed the structures. 1,309 trials, many with annealing, varied the grains' slide and the boundary's number of atoms, in repeats of up to 2 coincidence cells. Most ran on the learned potential NEP89, and the learned potential PET-MAD ranked the best. The first two searches, which were independent, ended on the same energy. r²SCAN relaxed 5 candidates, and this is the lowest that ended soundly, or the simplest within 0.003 J/m² plus 0.7% of it. The cut is the weakest that the potential found among 70 flat and wavy ones, with the two weakest compared in r²SCAN.", "lab_check": "This sort missed its lab check, of clean boundaries in metals. The median of three of our higher-energy boundaries stood for a polycrystal. The energies were measured hot, and ours are at 0 K. Works of separation are unchecked.", "our_tests": "These are of samples from all our crystals. Of 62 boundaries searched again, about three times as long and from other seeds, 4 fell by 3 to 5% in energy and no other by over 1%. In 30, grains 1.7 times as thick changed the energy by 1.3% on average (at most 6.5%), and the excess volume by 0.03 Å (10% of its mean). Relaxing 13 again, with no symmetry and the program's own tolerances and test for saddles, left 12 within 0.5%, while one grain of the other transformed. On six, VASP's r²SCAN was within 3% of our DFT code's in the work of separation, and in the energy within 4%, or 0.003 J/m² for a twin of 0.02.", "geometry": {"relation": "The upper grain is the lower one turned by 180° about the boundary's normal.", "disorientation_deg": 46.4, "lower_grain's_directions": {"x": "[11-2]", "y": "[-7 11 2]"}, "r²SCAN_lattice_constants_A": [3.303, 3.303, 3.303], "in_series": ["symmetric tilt about [11-2], at 149.6° (the tilt angle, which is 0° on (1-10))"]}, "boundary_energy_J_m2": {"r²SCAN": 1.09, "PBEsol": 1.164, "RPBE": 1.052}, "work_of_separation_J_m2": {"r²SCAN": 3.92, "PBEsol": 4.09, "RPBE": 3.34}, "agreement": "The methods agree on the sign of the boundary's energy, and span 10% of r²SCAN's value. The methods agree on the sign of the work of separation, and span 19% of r²SCAN's value.", "r²SCAN_plain_faces": {"about": "r²SCAN relaxed the perfect crystal's slab, 14 Å thick or more and in its smallest repeat, at the flat cut on this plane that the potential found weakest. Where the grains' planes differ, it's the mean of their two slabs. The work to those faces is the work of that cleaving less the boundary's energy.", "work_of_cleaving_the_perfect_crystal_J_m2": 5.02, "work_of_separation_to_those_faces_J_m2": 3.93}, "r²SCAN_form": {"about": "A bond joins atoms within 3.99 Å. An atom is disturbed if its nearest shells, of twelve or more atoms, lie, as a root mean square, over a tenth of the shortest bond from their places in either grain. A hole's radius is the distance from its middle to the nearest nucleus. Counts are for one boundary.", "excess_volume_A3_per_A2": 0.1, "repeat_in_coincidence_cells": 1, "repeat's_area_A2": 58.8, "the_boundary's_plane_is": "no mirror or glide plane", "disturbed_atoms_per_nm2": 27.2, "net_bonds_missing_per_nm2": 3.4, "bonds_cut_in_separation_per_nm2": 57.9, "shortest_distances_A": {"bicrystal": {"Nb–Nb": 2.51}, "bulk": {"Nb–Nb": 2.86}}, "roomiest_hole's_radius_A": {"bicrystal": 2.21, "bulk": 1.85}}, "r²SCAN_sites": {"about": "The 12 most disturbed of the boundary's unlike sites, and then the bulk's.", "columns": ["element", "height_over_the_boundary_A", "in_each_repeat", "bonds", "shortest_bond_A", "mean_bond_A", "voronoi_volume_A3", "bader_charge_e"], "rows": [["Nb", 0.01, 1, 13, 2.61, 3.02, 17.5, -0.16], ["Nb", -0.28, 1, 15, 2.72, 3.18, 19.7, 0.07], ["Nb", -1.25, 1, 12, 2.51, 2.96, 17.5, -0.21], ["Nb", 1.18, 1, 12, 2.51, 2.96, 17.2, -0.24], ["Nb", -0.13, 1, 14, 2.71, 3.09, 18.7, 0.01], ["Nb", -1.33, 1, 14, 2.65, 3.08, 18.1, 0.0], ["Nb", -0.12, 1, 14, 2.71, 3.05, 17.7, 0.02], ["Nb", -1.69, 1, 14, 2.71, 3.09, 18.7, -0.03], ["Nb", -1.52, 1, 14, 2.76, 3.06, 18.3, 0.06], ["Nb", 1.24, 1, 13, 2.65, 2.99, 17.2, -0.11], ["Nb", -1.92, 1, 14, 2.78, 3.14, 20.0, 0.14], ["Nb", 1.72, 1, 15, 2.72, 3.2, 20.1, 0.15], ["Nb", "bulk", null, 14, 2.86, 3.05, 18.0, 0.0]]}, "r²SCAN_other_forms": [{"repeat_in_coincidence_cells": 1, "boundary_energy_J_m2": 1.096, "excess_volume_A3_per_A2": 0.09}, {"repeat_in_coincidence_cells": 2, "boundary_energy_J_m2": 1.097, "excess_volume_A3_per_A2": 0.1}], "r²SCAN_structure": {"about": "The relaxed bicrystal, in Cartesian Å. One boundary lies at z = 12.98, and the other at about 0.", "cell": [[8.092, 0.0, 0.0], [1.349, 7.263, 0.0], [0.0, 0.0, 25.954]], "atoms": ["Nb 5.54 5.69 0.01", "Nb 5.20 1.12 1.18", "Nb 3.87 3.69 1.24", "Nb 2.55 6.16 1.28", "Nb 7.94 1.29 1.35", "Nb 6.72 3.78 1.72", "Nb 5.10 6.35 2.52", "Nb 2.44 1.64 2.59", "Nb 1.12 4.09 2.75", "Nb 7.90 6.48 3.01", "Nb 5.20 1.85 3.61", "Nb 3.75 4.36 3.85", "Nb 2.39 6.86 4.06", "Nb 7.85 2.08 4.30", "Nb 6.54 4.54 4.67", "Nb 5.13 7.07 5.08", "Nb 2.38 2.34 5.31", "Nb 1.04 4.83 5.60", "Nb 6.51 0.04 5.90", "Nb 5.15 2.55 6.26", "Nb 3.74 5.06 6.56", "Nb 1.04 0.32 6.85", "Nb 7.84 2.79 7.16", "Nb 6.50 5.28 7.48", "Nb 3.76 0.54 7.74", "Nb 2.38 3.06 8.08", "Nb 1.05 5.55 8.42", "Nb 6.50 0.79 8.68", "Nb 5.12 3.26 8.97", "Nb 3.70 5.75 9.22", "Nb 1.05 1.09 9.64", "Nb 7.87 3.56 9.96", "Nb 6.48 6.01 10.14", "Nb 3.74 1.27 10.39", "Nb 2.32 3.77 11.06", "Nb 9.09 6.40 11.29", "Nb 6.49 1.62 11.46", "Nb 5.07 3.98 11.65", "Nb 3.67 6.42 11.73", "Nb 1.14 1.59 12.70", "Nb 7.97 4.00 12.85", "Nb 6.65 6.37 12.86", "Nb 3.90 1.57 12.98", "Nb 4.24 6.14 14.16", "Nb 5.57 3.57 14.22", "Nb 6.89 1.10 14.26", "Nb 1.50 5.98 14.32", "Nb 2.73 3.48 14.70", "Nb 4.34 0.91 15.50", "Nb 7.00 5.62 15.57", "Nb 8.32 3.17 15.73", "Nb 1.54 0.78 15.99", "Nb 4.24 5.41 16.58", "Nb 5.69 2.91 16.82", "Nb 7.06 0.40 17.04", "Nb 1.59 5.19 17.28", "Nb 2.90 2.72 17.65", "Nb 4.31 0.19 18.06", "Nb 7.06 4.92 18.29", "Nb 8.40 2.43 18.58", "Nb 2.93 7.23 18.88", "Nb 4.29 4.71 19.24", "Nb 5.70 2.20 19.54", "Nb 8.40 6.95 19.83", "Nb 1.60 4.47 20.14", "Nb 2.94 1.98 20.45", "Nb 5.68 6.72 20.71", "Nb 7.07 4.20 21.06", "Nb 8.39 1.71 21.40", "Nb 2.94 6.48 21.66", "Nb 4.32 4.00 21.94", "Nb 5.74 1.51 22.20", "Nb 8.39 6.18 22.61", "Nb 1.57 3.70 22.94", "Nb 2.96 1.25 23.12", "Nb 5.70 5.99 23.37", "Nb 7.12 3.49 24.04", "Nb 0.35 0.87 24.27", "Nb 2.95 5.65 24.44", "Nb 4.37 3.28 24.63", "Nb 5.77 0.84 24.71", "Nb 8.30 5.67 25.68", "Nb 1.47 3.26 25.82", "Nb 2.79 0.89 25.84"]}, "run_times": ["search for the boundary's low forms, on the learned potential NEP89 (in LAMMPS) and the learned potential PET-MAD, 2 runs: 351 to 400 s each on 16 vCPUs (AMD EPYC, Intel Xeon).", "r²SCAN relaxation of the bulk, in our DFT code (1 atoms): 16 s on 16 vCPUs (AMD EPYC).", "r²SCAN relaxation of one form of the boundary, with single points of it and of the perfect crystal, in our DFT code, 3 runs (82 to 84 atoms): 408 to 749 s each on 16 vCPUs (AMD EPYC, Intel Xeon).", "r²SCAN relaxation of one form of the boundary, with single points of it and of the perfect crystal, in our DFT code (164 atoms): 3,978 s on 32 vCPUs (Intel Xeon).", "r²SCAN relaxation of one form of the boundary, with single points of it and of the perfect crystal, in our DFT code (82 atoms): 23 s on one H100.", "r²SCAN single points of the bicrystal and the perfect crystal, in our DFT code, 3 runs (82 to 164 atoms): 49 to 82 s each on one H100.", "search for the weakest cut, on the learned potential PET-MAD (84 atoms): 78 s on 16 vCPUs (AMD EPYC).", "r²SCAN relaxation and single point of the cleaved cell, in our DFT code, 3 runs (46 to 84 atoms): 25 to 73 s each on one H100.", "PBEsol relaxation of the bulk, in our DFT code (1 atoms): 12 s on 16 vCPUs (AMD EPYC).", "PBEsol single points of the bicrystal and the perfect crystal, in our DFT code (84 atoms): 29 s on one H100.", "PBEsol single point of the cleaved cell, in our DFT code (84 atoms): 25 s on one H100.", "RPBE relaxation of the bulk, in our DFT code (1 atoms): 12 s on 16 vCPUs (AMD EPYC).", "RPBE single points of the bicrystal and the perfect crystal, in our DFT code (84 atoms): 35 s on one H100.", "RPBE single point of the cleaved cell, in our DFT code (84 atoms): 26 s on one H100.", "search for the perfect crystal's weakest flat cut, on the learned potential PET-MAD (46 atoms): 28 s on 8 vCPUs (AMD EPYC)."]}